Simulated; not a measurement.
{"formula": "CaMgGe2O6", "space_group": "C2/c", "property": "band gap under pressure", "method": {"name": "r²SCAN, from cells of slightly less and more volume with the shape and atoms relaxed, at 0 K", "program": "dft", "known_error": "In our tests of r²SCAN on nine mostly stiff crystals without moments, the gap's dE/d ln V was on average 1.0 eV from the measured one and its dE/dP 7 meV per GPa, though a soft crystal's error per GPa can be many times that."}, "notes": ["The remaining notes are on the crystal's structure and ground state.", "The gap in r²SCAN is typically 20 to 30% too narrow, by our tests."], "values": {"gap_slope_with_pressure_meV_per_GPa": 36.7, "gap_slope_with_log_volume_eV": -3.78, "least_direct_gap_slope_with_log_volume_eV": -3.65, "hydrostatic_bulk_modulus_GPa": 103}, "structure": {"cell": {"a": 10.124, "b": 8.95, "c": 5.432, "beta": 105.28}, "sites": [["Ca", "4e", 0, 0.1949, 0.25], ["Mg", "4e", 0, 0.5886, 0.25], ["Ge", "8f", 0.2156, 0.0991, 0.7727], ["O", "8f", 0.1081, 0.4089, 0.1333], ["O", "8f", 0.1355, 0.2633, 0.6591], ["O", "8f", 0.1411, 0.0286, 0.0144]], "relaxed_in": "r²SCAN", "starting_structure": "a calculated one from the Materials Cloud three-dimensional crystals database, as copied in the data set Massive Atomic Diversity"}, "ground_state": {"method": "r²SCAN", "program": "dft", "energy_above_hull_meV_per_atom": 0, "band_gap_eV": 4.06, "magnetic_order": "none"}, "notes_on_the_results": {"notes": ["With 2% less and more volume (steps of 0.02 in ln V), and the shape and atoms relaxed, the pressure changes by +2.17 and −1.95 GPa, which is a bulk modulus of 103 GPa. Each 1% of volume changes a by 0.29%, b by 0.45% and c by 0.34%, and the angles too.", "The r²SCAN gap changes by +78 meV when squeezed and by −73 meV when stretched, so dE/d ln V is −3.78 eV and dE/dP is 36.7 meV per GPa.", "The least direct gap changes by +73 meV when squeezed and by −73 meV when stretched, so its dE/d ln V is −3.65 eV and its dE/dP is 35.5 meV per GPa."]}, "run_times": {"this_property": ["r²SCAN relaxation in a fixed cell, 7 runs (20 atoms, 180 k-points): from 13 s (3 steps) to 24 s (5 steps) on 16 vCPUs (AMD EPYC), summing to 2.3 min.", "r²SCAN single point with band energies, 3 runs (20 atoms, bands at 58 k-points): from 7 s (48 k-points) to 8 s (40 k-points) on 16 vCPUs (AMD EPYC), summing to 23 s.", "Together these used 43 vCPU-minutes."]}}